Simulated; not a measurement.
{"formula": "Y3ReC3", "space_group": "Cmcm", "property": "Bader charges", "method": {"name": "r²SCAN, with Bader's analysis of the density", "program": "our DFT code", "known_error": "In our tests on over 100 crystals, our DFT code's and VASP's mean charges of an element differed by 0.01 e in the median, and by about 0.3 e at most, in perchlorates, where our DFT code's match a calculation with all the electrons."}, "notes": ["A Bader charge is not an oxidation state: in a salt it's usually smaller, and in an alloy it also counts how the atoms share the space.", "Our own script averages the atoms' charges, and gives any maximum of the density on a bond between two like atoms of a non-metal or metalloid to those atoms.", "Electrons between the atoms, as in an electride, count as an atom's unless the density has a maximum there.", "The values leave out spin–orbit coupling."], "caution": "The crystal's structure or ground state is in some doubt; see the notes after the results.", "structure": {"cell": {"a": 8.694, "b": 10.486, "c": 5.153}, "sites": [["Y", "4c", 0, 0.109, 0.25], ["Y", "8g", 0.2117, 0.3823, 0.25], ["Re", "4c", 0, 0.6931, 0.25], ["C", "4c", 0, 0.8759, 0.25], ["C", "8g", 0.2048, 0.6225, 0.25]], "relaxed_in": "r²SCAN", "starting_structure": "a calculated one from the Alexandria database"}, "values": {"mean_charges_e": {"Y": 1.75, "Re": 0.25, "C": -1.84}, "mean_basin_volumes_Å3": {"Y": 14.8, "Re": 22.6, "C": 16.8}}, "ground_state": {"method": "r²SCAN", "program": "our DFT code", "energy_above_hull_meV_per_atom": 0, "magnetic_order": "ferromagnetic", "kind_of_order_is_decided_in_this_method": false}, "notes_on_the_results": {"notes": ["The remaining notes are on the crystal's structure and ground state.", "The magnetic order is undecided, since a rougher run with opposed spins, which are slight within the atomic spheres, ended near or below parallel spins and wasn't followed up. DFT often gives a metal weak moments that the real one lacks, so this one's may not be real."]}, "run_times": {"this_property": ["Our DFT code, r²SCAN single point with Bader charges (14 atoms, 360 k-points, spin-polarised): 25 s on 16 vCPUs (AMD EPYC)."]}}